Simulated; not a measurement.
{"formula": "GaPO4", "space_group": "C222_1", "property": "Raman spectrum", "method": {"name": "harmonic modes at Γ, from force constants, Born charges and Raman tensors by perturbation theory in r²SCAN, with Placzek's formula for a powder's areas at 532 nm and 300 K, off resonance", "program": "The DFT code, with our own scripts for the modes, their symmetries and their areas", "known_error": "In our tests on 40 insulators, half of 110 measured Raman lines were met within 1.4%, and nine in ten within 7%; the line of largest area was the one that is measured strongest in 8 of 10 crystals (whose spectra we took from memory), and no efficiency was set against a measured one."}, "notes": ["Strongest means of largest area. Widths aren't calculated, and a narrow line may stand taller.", "Only a few kinds of bond are examined in naming a mode's motion, so it may also stretch others.", "Stability away from Γ wasn't calculated.", "The remaining notes are on the crystal's structure and ground state.", "A real form can lie above another if it is made at high pressure or temperature. DFT can also misrank two forms, as r²SCAN puts rutile above anatase, and hcp Co above bcc.", "The gap in r²SCAN is typically 20 to 30% too narrow, by our tests."], "caution": "The crystal's structure or ground state is in some doubt; see the notes after the results.", "values": {"lines_allowed_by_symmetry": 33, "strongest_line_cm-1": 381, "strongest_line_percent_of_area": 43, "strongest_line_efficiency_1e-9_per_cm_per_sr": 74, "total_efficiency_1e-9_per_cm_per_sr": 170, "lines": [{"frequency_cm-1": 65, "symmetry": "B1", "area_percent_of_strongest": 5, "kinetic_energy_and_motion": "O 81%, Ga 15%; turns PO₄ groups"}, {"frequency_cm-1": 102, "symmetry": "B1", "area_percent_of_strongest": 13, "kinetic_energy_and_motion": "O 53%, Ga 36%"}, {"frequency_cm-1": 134, "symmetry": "B3", "area_percent_of_strongest": "<1", "kinetic_energy_and_motion": "O 78%, P 17%; shifts PO₄ groups"}, {"frequency_cm-1": 146, "symmetry": "A", "area_percent_of_strongest": 15, "kinetic_energy_and_motion": "Ga 50%, O 31%, P 19%"}, {"frequency_cm-1": 147, "symmetry": "B2", "area_percent_of_strongest": "<1", "kinetic_energy_and_motion": "O 53%, Ga 47%"}, {"frequency_cm-1": 158, "symmetry": "B3", "area_percent_of_strongest": 4, "kinetic_energy_and_motion": "O 100%; turns PO₄ groups"}, {"frequency_cm-1": 187, "symmetry": "B1", "area_percent_of_strongest": "<1", "kinetic_energy_and_motion": "O 71%, Ga 18%"}, {"frequency_cm-1": 247, "symmetry": "A", "area_percent_of_strongest": 7, "kinetic_energy_and_motion": "O 66%, Ga 29%"}, {"frequency_cm-1": 264, "symmetry": "B2", "area_percent_of_strongest": "<1", "kinetic_energy_and_motion": "Ga 49%, O 49%"}, {"frequency_cm-1": 306, "symmetry": "B1", "area_percent_of_strongest": "<1", "kinetic_energy_and_motion": "O 43%, Ga 41%, P 16%"}, {"frequency_cm-1": 323, "symmetry": "B3", "area_percent_of_strongest": "<1", "kinetic_energy_and_motion": "Ga 45%, O 43%"}, {"frequency_cm-1": 335, "symmetry": "B2", "area_percent_of_strongest": 1, "kinetic_energy_and_motion": "O 97%; bends PO₄ groups"}, {"frequency_cm-1": 340, "symmetry": "A", "area_percent_of_strongest": 25, "kinetic_energy_and_motion": "O 95%; bends PO₄ groups"}, {"frequency_cm-1": 371, "symmetry": "B3", "area_percent_of_strongest": "<1", "kinetic_energy_and_motion": "O 79%, P 21%"}, {"frequency_cm-1": 381, "symmetry": "A", "area_percent_of_strongest": 100, "kinetic_energy_and_motion": "O 90%"}, {"frequency_cm-1": 405, "symmetry": "B1", "area_percent_of_strongest": "<1", "kinetic_energy_and_motion": "O 61%, Ga 28%"}, {"frequency_cm-1": 427, "symmetry": "B2", "area_percent_of_strongest": "<1", "kinetic_energy_and_motion": "O 48%, Ga 42%"}, {"frequency_cm-1": 498, "symmetry": "A", "area_percent_of_strongest": 19, "kinetic_energy_and_motion": "O 91%; bends PO₄ groups"}, {"frequency_cm-1": 498, "symmetry": "B2", "area_percent_of_strongest": "<1", "kinetic_energy_and_motion": "O 89%; bends PO₄ groups"}, {"frequency_cm-1": 600, "symmetry": "B3", "area_percent_of_strongest": "<1", "kinetic_energy_and_motion": "O 62%, P 37%; bends PO₄ groups"}, {"frequency_cm-1": 627, "symmetry": "A", "area_percent_of_strongest": 10, "kinetic_energy_and_motion": "O 62%, P 27%; bends PO₄ groups"}, {"frequency_cm-1": 628, "symmetry": "B1", "area_percent_of_strongest": 3, "kinetic_energy_and_motion": "O 57%, P 31%; bends PO₄ groups"}, {"frequency_cm-1": 635, "symmetry": "B2", "area_percent_of_strongest": "<1", "kinetic_energy_and_motion": "O 64%, P 24%; bends PO₄ groups"}, {"frequency_cm-1": 667, "symmetry": "B1", "area_percent_of_strongest": "<1", "kinetic_energy_and_motion": "O 64%, P 29%; bends PO₄ groups"}, {"frequency_cm-1": 691, "symmetry": "B3", "area_percent_of_strongest": "<1", "kinetic_energy_and_motion": "O 70%, P 24%; bends PO₄ groups"}, {"frequency_cm-1": 1043, "symmetry": "A", "area_percent_of_strongest": 3, "kinetic_energy_and_motion": "O 70%, P 30%; stretches P–O antisymmetrically"}, {"frequency_cm-1": 1048, "symmetry": "B2", "area_percent_of_strongest": "<1", "kinetic_energy_and_motion": "O 95%; stretches P–O symmetrically"}, {"frequency_cm-1": 1052, "symmetry": "B1", "area_percent_of_strongest": 2, "kinetic_energy_and_motion": "O 66%, P 34%; stretches P–O antisymmetrically"}, {"frequency_cm-1": 1057, "symmetry": "B2", "area_percent_of_strongest": 1, "kinetic_energy_and_motion": "O 67%, P 33%; stretches P–O antisymmetrically"}, {"frequency_cm-1": 1059, "symmetry": "B3", "area_percent_of_strongest": 2, "kinetic_energy_and_motion": "O 64%, P 36%; stretches P–O antisymmetrically"}, {"frequency_cm-1": 1059, "symmetry": "A", "area_percent_of_strongest": 12, "kinetic_energy_and_motion": "O 95%; stretches P–O"}, {"frequency_cm-1": 1067, "symmetry": "B1", "area_percent_of_strongest": 3, "kinetic_energy_and_motion": "O 64%, P 35%; stretches P–O antisymmetrically"}, {"frequency_cm-1": 1181, "symmetry": "B3", "area_percent_of_strongest": 1, "kinetic_energy_and_motion": "O 64%, P 36%; stretches P–O antisymmetrically"}], "optical_modes_by_where_symmetry_allows_them": {"Raman": "8A", "Raman and infrared": "9B1 + 8B2 + 8B3"}, "mean_electronic_permittivity": 2.46}, "measured": ["Measured on GaPO4 (P3121): electronic permittivity 2.57 (optical)."], "structure": {"cell": {"a": 6.963, "b": 6.986, "c": 6.887}, "sites": [["Ga", "4a", 0.1842, 0, 0], ["P", "4b", 0, 0.3198, 0.25], ["O", "8c", 0.0272, 0.1984, 0.0664], ["O", "8c", 0.1773, 0.4463, 0.2827]], "relaxed_in": "r²SCAN", "starting_structure": "a measured one from the Crystallography Open Database"}, "ground_state": {"method": "r²SCAN", "program": "dft", "energy_above_hull_meV_per_atom": 8, "magnetic_order": "none"}, "notes_on_the_results": {"notes": ["In the vibration at 381 cm⁻¹, with the largest move of an atom taken as 0.1 Å, the first-order changes of length include +0.01 to +0.02 Å for P–O (1.53 Å long) and +0.03 to +0.05 Å for Ga–O (1.82 Å long).", "For the three strongest lines, the sites with at least 15% of the kinetic energy are: O2 (71%) and O1 (19%) in the A line at 381 cm⁻¹; O1 (53%) and O2 (41%) in the A line at 340 cm⁻¹; O1 (77%) in the A line at 498 cm⁻¹. An element's sites are numbered in the structure's order.", "Polar modes are given at their transverse frequencies, with only the Raman area that is scattered within about 15 cm⁻¹ of those. Their longitudinal and oblique waves scatter at other frequencies, up to 1209 cm⁻¹, and are left out of the lines, the total and the shares.", "The remaining notes are on the crystal's structure and ground state.", "The crystal lies 8 meV per atom above another structure of this formula, a measured one (COD 1518035) in space group P3_121."]}, "run_times": {"this_property": ["r²SCAN DFPT Γ-point phonons, permittivity and Born charges with their ground state (12 atoms, 72 k-points, further k-points of its own for the field's response): 22 s on 16 vCPUs (AMD EPYC).", "r²SCAN DFPT Raman tensors and χ⁽²⁾ with their ground state (12 atoms, 48 k-points, further k-points of its own for the field's response): 27 s on 16 vCPUs (AMD EPYC).", "Together these used 13 vCPU-minutes."]}}